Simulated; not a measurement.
{"formula": "HgCdO2", "space_group": "R-3m", "property": "point defect", "of": {"defect": "interstitial H"}, "method": {"name": "HSE06 supercell at one k-point, with the atoms held where r²SCAN left them after a search in PBEsol, and corrected for its size", "program": "VASP 6.6.1, with our DFT code for the band gap and the permittivities, and pydefect 0.10.1 for the correction", "known_error": "Hydrogen's levels were 0.09 eV from measured ones on average in eight semiconductors."}, "notes": ["Charges from +1 to −1 were calculated, in a supercell of 48 atoms whose images lie 9.6 Å apart. There, at one mean-value k-point, away from Γ, VASP relaxed ten defect structures with PBEsol, and then, with r²SCAN, the best at each charge that the defect held. A relaxation stops, often at its first step in the second functional, once it is predicted to gain under 4 meV more in the first or 8 meV in the second, and that gain is counted. One that runs out of steps may have up to 50 meV left. The size correction (after Kumagai and Oba) uses a static permittivity of 7.4 to 10.5 by axis.", "Only its likeliest places were calculated, so a lower one may have been missed. Only the nearest neighbours are listed, so longer bonds may be left out.", "A shallow level's depth isn't the hybrid's own, since the model takes its mass and permittivity from the study in r²SCAN.", "The remaining notes are on the crystal's structure and ground state.", "The gap of an oxide of Zn, Cd, In or tetravalent Sn in r²SCAN is often half the real one."], "caution": "Some of these results are doubtful; see the notes after them.", "values": {"host_band_gap_eV": 1.92, "stable_charges": [1, 0], "transition_levels": [{"charges": "+1/0", "above_valence_band_eV": 1.85, "below_conduction_band_eV": 0.07, "kind": "shallow donor"}]}, "structure": {"cell": {"a": 3.49, "c": 18.682}, "sites": [["Hg", "3a", 0, 0, 0], ["Cd", "3b", 0, 0, 0.5], ["O", "6c", 0, 0, 0.1057]], "relaxed_in": "r²SCAN", "starting_structure": "a calculated one from the Materials Project"}, "ground_state": {"method": "r²SCAN", "program": "our DFT code", "energy_above_hull_meV_per_atom": 0, "magnetic_order": "none"}, "notes_on_the_results": {"notes": ["VASP then ran HSE06 on two of the defect's structures and on the perfect cell, with the atoms held. Those are the states that were stable in r²SCAN or might become so, and the hybrid hasn't tested any other charge. The valence-band top is the perfect cell's highest level, moved by r²SCAN's step from its k-point to the true top, and the gap of 1.9 eV is HSE06's by our DFT code. These values leave out spin–orbit coupling, which widens the ground state's gap by 0.04 eV.", "As the Fermi level rises through the gap, the defect's charge goes from +1 to 0. (+1/0) is shallow: no deeper state of its electron was found, and a hydrogen-like model with a calculated band mass of 0.33 free-electron masses binds it by roughly 0.065 eV. No negative state was found to be stable in the gap.", "Counting from the valence-band top, the study from r²SCAN's energies, in the same gap, has (+1/0) shallow, about 0.065 eV from the conduction-band bottom by a hydrogen-like model.", "At a charge of +1, it has 1 O at 0.99 Å.", "In HSE06 some of the charge is in a band at a charge of 0, so that state is left out.", "These further numbers aren't settled. A state at a charge of 0 isn't counted, since some of the charge is in a band. If it is counted, then by HSE06's own states, at +1 and 0, (+1/0) lies 0.20 eV inside the conduction band. The energy of so spread an electron depends on the cell. At its one k-point, the perfect crystal's lowest empty level lies 0.59 eV above the conduction-band bottom, and the electron gains up to 0.17 eV by exchange with itself."]}, "run_times": {"this_property": ["Our DFT code, HSE06 single point (4 atoms, 256 k-points): 15 s on 16 vCPUs (AMD EPYC).", "Our DFT code, r²SCAN single point with band energies (4 atoms, 432 k-points, bands at 4 k-points): 5 s on 4 vCPUs (AMD EPYC).", "Our DFT code, r²SCAN DFPT Γ-point phonons, permittivity and Born charges with their ground state (4 atoms, 432 k-points, 1,372-point k-mesh for the density and further k-points of its own for the field's response): 41 s on 16 vCPUs (AMD EPYC).", "pydefect, finite-size charge corrections, 11 runs: 2 to 3 s each on 4 vCPUs, summing to 24 s.", "Its runs, timed or not, include those on the perfect crystal, and the semilocal search for the defect's structures."]}}